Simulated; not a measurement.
{"formula": "NaCrV2O7", "space_group": "C2", "property": "band gap", "method": {"name": "HSE06, without phonons or spin–orbit coupling", "program": "dft", "known_error": "In our tests on 44 magnetic insulators of 3d metals, HSE06 missed the measured gap, mostly an edge of absorption, by 0.7 eV on average, and was usually too wide."}, "notes": ["Whether the gap is direct is judged in the zone of the magnetic cell, which is twice as large as the crystal's primitive cell and folds its bands.", "Excitations within a partly filled d shell can absorb light far below this gap.", "The remaining notes are on the crystal's structure and ground state.", "r²SCAN+U can choose the wrong magnetic order, or give one to a crystal that really has none."], "values": {"band_gap_eV": 3.52, "gap_type": "direct", "least_direct_gap_eV": 3.52, "sizes_of_the_largest_moments_within_atomic_spheres_μB": {"Cr": 2.42}}, "structure": {"cell": {"a": 7.135, "b": 8.259, "c": 4.753, "beta": 102.84}, "sites": [["Na", "2a", 0, 0, 0], ["Cr", "2a", 0, 0.6129, 0], ["V", "4c", 0.2092, 0.2652, 0.4181], ["O", "2b", 0, 0.1736, 0.5], ["O", "4c", 0.1225, 0.785, 0.2695], ["O", "4c", 0.1469, 0.4445, 0.2569], ["O", "4c", 0.2177, 0.6349, 0.811]], "relaxed_in": "r²SCAN+U (U = 1 eV on Cr and 1 eV on V)", "starting_structure": "a calculated one from the Open Quantum Materials Database"}, "ground_state": {"method": "r²SCAN+U", "program": "dft", "energy_above_hull_meV_per_atom": 10, "band_gap_eV": 2.24, "magnetic_order": "antiferromagnetic"}, "run_times": {"this_property": ["HSE06 single point with band energies (22 atoms, 36 k-points, bands at 8 k-points, spin-polarised): 81 s on 16 vCPUs (Intel Xeon)."]}}